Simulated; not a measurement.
{"formula": "SiO2", "space_group": "C2/m", "property": "Bader charges", "method": {"name": "r²SCAN, with Bader's analysis of the density", "program": "our DFT code", "known_error": "In our tests on over 100 crystals, our DFT code's and VASP's mean charges of an element differed by 0.01 e in the median, and by about 0.3 e at most, in perchlorates, where our DFT code's match a calculation with all the electrons."}, "notes": ["A Bader charge is not an oxidation state: in a salt it's usually smaller, and in an alloy it also counts how the atoms share the space.", "Our own script averages the atoms' charges, and gives any maximum of the density on a bond between two like atoms of a non-metal or metalloid to those atoms.", "The remaining notes are on the crystal's structure and ground state.", "The gap in r²SCAN is typically 20 to 30% too narrow, by our tests."], "caution": "The crystal's structure or ground state is in some doubt; see the notes after the results.", "structure": {"cell": {"a": 9.624, "b": 30.754, "c": 7.356, "beta": 91.68}, "sites": [["Si", "4g", 0, 0.0808, 0], ["Si", "8j", 0.0089, 0.2294, 0.2857], ["Si", "8j", 0.1208, 0.0496, 0.3689], ["Si", "8j", 0.1602, 0.378, 0.5269], ["Si", "8j", 0.1898, 0.1525, 0.8323], ["Si", "8j", 0.1967, 0.3014, 0.8208], ["O", "4h", 0, 0.0666, 0.5], ["O", "4h", 0, 0.2384, 0.5], ["O", "4h", 0, 0.3921, 0.5], ["O", "4i", 0.1624, 0, 0.419], ["O", "8j", 0.0643, 0.0507, 0.1605], ["O", "8j", 0.0635, 0.1835, 0.7638], ["O", "8j", 0.0654, 0.2691, 0.8203], ["O", "8j", 0.1241, 0.1101, 0.9241], ["O", "8j", 0.1684, 0.2272, 0.2272], ["O", "8j", 0.174, 0.339, 0.6715], ["O", "8j", 0.2127, 0.3225, 0.0204], ["O", "8j", 0.2178, 0.3617, 0.3354], ["O", "8j", 0.2458, 0.4196, 0.6018]], "relaxed_in": "r²SCAN", "starting_structure": "a calculated one from the Materials Project"}, "values": {"mean_charges_e": {"Si": 3.37, "O": -1.69}, "mean_basin_volumes_Å3": {"Si": 2.7, "O": 18.5}}, "ground_state": {"method": "r²SCAN", "program": "our DFT code", "energy_above_hull_meV_per_atom": 15, "magnetic_order": "none"}, "notes_on_the_results": {"notes": ["The basins leave out 20% of the cell, where the density is under 0.001 electrons per bohr³.", "The remaining notes are on the crystal's structure and ground state.", "The crystal lies 15 meV per atom above another structure of this formula, a measured one (COD 9005017) in space group P3_221."]}, "run_times": {"this_property": ["Our DFT code, r²SCAN single point with Bader charges (66 atoms, 40 k-points): 58 s on 16 vCPUs (AMD EPYC)."]}}